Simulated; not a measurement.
{"step": "CH2CHCHCH2* → CH2CHCCH2* + H*", "face": "Ru(10-15)", "about": "Part of a network of reactions for the thermal atomic layer deposition of Ru on itself. The slab was cut from the crystal at rev-vdW-DF2's lattice (a = 2.711, c = 4.276 Å), and is 7.2 Å thick, with its lowest 50% of atoms held. It has narrow (0001) terraces, between steps of both close-packed sorts. In rev-vdW-DF2's tests of this slab with Cl, CO and an adatom, a finer k-mesh than the energies' moved an energy of adsorption by up to 0.01 eV (0.6%), a wider cell (where the site was the same) by 0.01 eV (0.6%), and more held layers by 0.13 eV (7.0%), where the percentages are of those energies' mean size.", "method": "Plane-wave PAW DFT in our DFT code. rev-vdW-DF2 made the structures and vibrations, from starts that learned potentials proposed, and r²SCAN+rVV10, optB88-vdW and RPBE are single points on those structures. optB88-vdW is close kin to rev-vdW-DF2, so their agreement shows little, and RPBE has no dispersion, so it binds large fragments too weakly. A star marks what is adsorbed. Each fragment is alone in its cell on a clean face, where a film that grows is crowded and rough. Energies are electronic, with no zero-point energy unless they say so. The slab is Ru80, with its lowest 40 atoms held, in a cell of 1.35 nm² by 22.5 Å, with a dipole correction. Its k-mesh is 2×2 shifted for structures and 3×3 for energies, which are extrapolated from a Gaussian smearing of 0.2 eV. Each energy had a search for lower electronic states. rev-vdW-DF2's also tested for a magnet, and the other methods have spin only where it found one. Wavenumbers are with the slab held still, so by the reduced mass the stretch of a bond to one of its atoms is too low, by up to about half where that atom is much the lighter. Reactants and products are each at their lowest found, and apart, from runs that aren't among those timed here. Free molecules and solids were relaxed in rev-vdW-DF2 too, in cells and meshes of their own, and each method has one cutoff for them and the slab. Atoms count as bonded within 1.22 times the sum of their covalent radii plus 0.1 Å, and hollows of different stacking aren't told apart.", "search": "The learned potential PET-MAD began 18 scans and 40 guesses with the bonds half made, and refined the lowest, which it also tried at 24 other places. Another learned potential climbed from 32 copies of the lowest tops. DFT tried 4 of the lowest paths, and a lower one may exist. Moves between sites and conformers are taken to be faster than the step. One calculator jumped between all these structures, which is the likely cause of any warning on its trajectory's energy.", "known_errors": ["Against 15 barriers of small molecules on Ru, Rh, Ir and NiAl, derived from measurements (three are those of functionals that match molecular beams, one of them RPBE), the mean absolute error was 0.41 eV (46% of the mean size) in rev-vdW-DF2, 0.50 (55%) in r²SCAN+rVV10, 0.35 (39%) in optB88-vdW and 0.16 (18%) in RPBE. On average rev-vdW-DF2 put the 7 from the gas 0.56 eV (77%) too low, the 5 splittings on the surface 0.29 eV (31%) too low and the 3 recombinations 0.28 eV (22%) too high. In rev-vdW-DF2, 29 differences between them of over 0.2 eV (0.87 on average) were 58% off, and 86% had the right sign. So rev-vdW-DF2 missed our pass mark (0.2 eV and 25%, with differences under 50% off and 85% right in sign). RPBE met it. Trends between faces are barely tested. No measured case had a halogen, a precursor or a large ligand, or was on Mo or a silicide.", "A random 162 steps were searched again on PET-MAD alone, about three times as hard and from another seed. In rev-vdW-DF2 its top was over 0.1 eV lower (about 14% of a typical barrier) in 24, and that much higher in 11. Only 10 of the lower ones were converged saddles that lead to the products, and those were at most 0.5 eV lower.", "As a test of the program alone, VASP made r²SCAN+rVV10 single points on the same structures for 1099 steps of smaller fragments without spin. Its barriers differed from our DFT code's by a mean 0.004 eV (0.6% of their mean size), and by at most 0.03."], "outcome": "The top is a saddle that was converged on DFT's forces, with a negative curvature along its mode. DFT relaxations from its two sides gave the structures before and after it. Those could stop at 0.05 eV/Å, so either may be a shelf and no true minimum.", "top_above_the_reactants_eV": {"rev-vdW-DF2": 0.91, "r²SCAN+rVV10": 0.9, "optB88-vdW": 1.09, "RPBE": 1.23, "range": "0.33 eV, 32% of their mean size (0.19 eV without RPBE)"}, "top_above_the_free_molecule_eV": {"rev-vdW-DF2": -2.26, "r²SCAN+rVV10": -2.67, "optB88-vdW": -1.96, "RPBE": -0.8, "range": "1.87 eV, 97% of their mean size (0.71 eV without RPBE)", "signs": "agree"}, "reaction_energy_eV": {"rev-vdW-DF2": 0.27, "r²SCAN+rVV10": 0.21, "optB88-vdW": 0.42, "RPBE": 0.54, "range": "0.33 eV, 92% of their mean size (0.21 eV without RPBE)", "signs": "agree"}, "rates": {"about": "By transition-state theory, at kT/h over the highest in free energy of the top and the two sides, with no tunnelling, diffusion or count of equivalent paths. Where two fragments meet, a constant is per site, and is to be multiplied by both coverages. The adsorbate's atoms vibrate harmonically on a rigid slab, with imaginary modes and those under 50 cm⁻¹ raised to that, which understates the entropy of what is loosely bound.", "°C": [200, 300, 400], "forward": {"rev-vdW-DF2_zero_point_change_to_the_top_eV": -0.2, "rev-vdW-DF2_prefactor_over_the_top_at_300_°C_per_s": "2.6e+12", "log10_rate_constant_per_s": {"rev-vdW-DF2": [4.8, 6.2, 7.2], "r²SCAN+rVV10": [4.9, 6.3, 7.2], "optB88-vdW": [2.9, 4.6, 5.8], "RPBE": [1.4, 3.4, 4.8], "range": [3.5, 2.9, 2.4], "range_without_RPBE": [2.0, 1.7, 1.4]}}, "backward": {"rev-vdW-DF2_zero_point_change_to_the_top_eV": -0.02, "rev-vdW-DF2_prefactor_over_the_top_at_300_°C_per_s": "8.5e+12", "log10_rate_constant_per_s": {"rev-vdW-DF2": [6.3, 7.5, 8.3], "r²SCAN+rVV10": [5.7, 7.0, 7.9], "optB88-vdW": [5.9, 7.2, 8.1], "RPBE": [5.7, 7.0, 7.9], "range": [0.6, 0.5, 0.4], "range_without_RPBE": [0.6, 0.5, 0.4]}}, "from_the_gas": {"about": "Of an ideal gas that is trapped at every collision, and then either leaves or takes this step, on 15 sites a nm².", "collisions_per_site_and_s_at_10_Pa": [11000.0, 10000.0, 9200.0], "log10_chance_per_collision": {"rev-vdW-DF2": [0.0, 0.0, 0.0], "r²SCAN+rVV10": [0.0, 0.0, 0.0], "optB88-vdW": [0.0, 0.0, 0.0], "RPBE": [0.0, 0.0, 0.0], "range": [0.0, 0.0, 0.0], "range_without_RPBE": [0.0, 0.0, 0.0]}}}, "in_rev-vdW-DF2": {"apart": {"CH2CHCHCH2*": "C to 1 Ru (×2); C to 2 Ru (×2)", "CH2CHCCH2*": "C to 1 Ru (×2); C to 3 Ru; C to 2 Ru; H to 1 Ru", "H*": "H to 2 Ru"}, "along_the_path": {"before": {"eV_against_the_top_on_the_structures_mesh": -0.44, "parting_C6–H7_Å": 1.12, "bonded": "C to 3 Ru; C to 1 Ru (×2); C to 2 Ru"}, "top": {"eV_against_the_top_on_the_structures_mesh": 0.0, "parting_C6–H7_Å": 1.63, "bonded": "C to 3 Ru (×2); H to 1 Ru (×2); C to 1 Ru (×2)"}, "after": {"eV_against_the_top_on_the_structures_mesh": -0.53, "parting_C6–H7_Å": 2.88, "bonded": "C to 3 Ru (×2); H to 1 Ru; C to 1 Ru (×2); H to 3 Ru"}}, "at_the_top": {"bonds_to_the_slab_Å": {"C1–Ru(s)": [2.29, 2.35, 2.53], "H2–Ru(s)": [2.0], "C4–Ru(s)": [2.15], "C6–Ru(s)": [2.08, 2.41, 2.44], "H7–Ru(s)": [1.68], "C8–Ru(s)": [2.15]}, "own_bonds_Å": {"C1–H2": 1.15, "C1–C4": 1.46, "C4–C6": 1.44, "C6–C8": 1.45}, "bader_charge_e": -0.62, "bader_charges_e": {"C1": -0.26, "C4": -0.11, "C6": -0.22, "C8": -0.16}, "work_function_eV": {"clean": 4.87, "with_it": 4.39}, "d_band_centre_of_the_bonded_atoms_when_clean_eV": -1.43, "largest_move_of_a_slab_atom_Å": 0.12, "wavenumbers_cm-1": "827i 119 180 198 307 344 387 438 461 518 532 635 651 807 882 896 996 1025 1090 1109 1207 1322 1361 1398 1784 2485 2929 2943 3011 3026", "structure_Å": "C1 0.00 0.00 1.42; H2 1.12 0.07 1.22; H3 -0.17 -0.87 2.08; C4 -0.58 1.26 1.88; H5 -1.22 1.25 2.77; C6 -0.23 2.53 1.31; H7 1.31 2.64 0.80; C8 -0.70 3.79 1.83; H9 -1.38 3.76 2.70; H10 0.04 4.60 1.90; Ru(s) 0.75 -0.14 -0.74; Ru(s) -1.59 0.98 0.00; Ru(s) -1.22 -1.71 0.01; Ru(s) 0.47 2.61 -0.65; Ru(s) -1.84 3.76 0.01"}}, "notes": ["No barrier was sought between the gas and its adsorbed state."], "run_times": ["a search for a fragment's poses with the learned potential PET-MAD (90 atoms): 437 s on 16 vCPUs (AMD EPYC).", "a search for a step's saddles with the learned potential PET-MAD (90 atoms): 836 s on 16 vCPUs (AMD EPYC).", "rev-vdW-DF2 search for a saddle and its ends in our DFT code, with the learned potential PET-MAD choosing the steps, 2 runs (90 atoms): 730 to 1,109 s each on 16 vCPUs (AMD EPYC, Intel Xeon).", "rev-vdW-DF2 relaxation of a slab in our DFT code (80 atoms): 45 s on 16 vCPUs (AMD EPYC).", "rev-vdW-DF2 single point on a slab in our DFT code, with a search for lower electronic states, 3 runs (80 to 90 atoms): 29 to 458 s each on 16 vCPUs (AMD EPYC).", "r²SCAN+rVV10 single point on a slab in our DFT code, with a search for lower electronic states, 2 runs (80 to 90 atoms): 156 to 241 s each on 16 vCPUs (AMD EPYC).", "optB88-vdW single point on a slab in our DFT code, with a search for lower electronic states, 2 runs (80 to 90 atoms): 54 to 144 s each on 16 vCPUs (AMD EPYC).", "RPBE single point on a slab in our DFT code, with a search for lower electronic states, 2 runs (80 to 90 atoms): 37 to 45 s each on 16 vCPUs (AMD EPYC).", "searches for saddles and their ends with a learned potential, and not DFT (90 atoms): 17 s on one shared H100.", "rev-vdW-DF2 force constants of an adsorbate by finite differences in our DFT code, 2 runs (90 atoms): 962 to 988 s each on 16 vCPUs (AMD EPYC, Intel Xeon)."]}